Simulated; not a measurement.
{"formula": "BaSmAuTe3", "space_group": "Cmcm", "property": "effective masses", "method": {"name": "r²SCAN+rVV10 without spin–orbit coupling or phonons, as the bare bands' conductivity masses, averaged over each edge's carriers at 300 K", "program": "Our DFT code and BoltzTraP2 26.3.1", "known_error": "We have no test with 4f electrons in the core, and in our tests against HSE06 with spin–orbit coupling, r²SCAN's mean masses were 8% off for the electrons of 12 semiconductors and 13% off for the holes of nine, which were mostly too light."}, "notes": ["A carrier's mass is the harmonic mean over directions.", "The distance to the next band is the least at one k-point, among the states within 0.1 eV of the edge.", "Spin–orbit coupling on its heavy atoms can change the masses markedly.", "Real 4f levels, which are left out, can lie within the gap, and then take the place of a band edge.", "Coordinates of k are in the reciprocal axes of the conventional cell.", "The remaining notes are on the crystal's structure and ground state.", "Sm is calculated as trivalent, with its 4f electrons held in the core, so their moment and levels are left out. Its PAW file is pslibrary's, regenerated with an added f projector that was set by agreement with VASP.", "Sm's empty 4f level may really lie below the conduction band, and narrow the gap.", "Without spin–orbit coupling, a narrow gap in r²SCAN+rVV10 of a compound of Sb, Te, Hg or Tl can be too wide as well as too narrow.", "With spin–orbit coupling a gap in r²SCAN+rVV10 is usually too narrow, so it needn't be nearer the real one than the gap without.", "The ground state's values with spin–orbit coupling are our DFT code's without it, plus the changes that VASP finds in r²SCAN, since our DFT code can't add it with our PAW files that hold 4f electrons in the core."], "caution": "The crystal's structure or ground state is in some doubt; see the notes after the results.", "values": {"electron_mass_mₑ": 0.69, "electron_masses_by_direction_mₑ": {"along a": 0.35, "along c": 1.1, "along b": 1.7}, "electron_density_of_states_mass_mₑ": 1.0, "effective_density_of_conduction_states_at_300_K_per_cm3": 2.5e+19, "conduction_bottom_at": "zone-boundary point k = (0, 1, 0)", "distance_to_the_next_conduction_band_eV": 0.09, "hole_mass_mₑ": 0.36, "hole_masses_by_direction_mₑ": {"along a": 0.18, "along c": 0.71, "along b": 0.74}, "hole_density_of_states_mass_mₑ": 0.42, "effective_density_of_valence_states_at_300_K_per_cm3": 6.9e+18, "valence_top_at": "Γ", "distance_to_the_next_valence_band_eV": 0.05}, "structure": {"cell": {"a": 4.482, "b": 14.992, "c": 11.5}, "sites": [["Ba", "4c", 0, 0.2437, 0.25], ["Sm", "4a", 0, 0, 0], ["Au", "4c", 0, 0.5342, 0.25], ["Te", "4c", 0, 0.9202, 0.25], ["Te", "8f", 0, 0.358, 0.5546]], "relaxed_in": "r²SCAN+rVV10", "starting_structure": "a calculated one from the Alexandria database"}, "ground_state": {"method": "r²SCAN+rVV10", "program": "our DFT code", "energy_above_hull_meV_per_atom": 0, "magnetic_order_without_4f_moments": "none"}, "notes_on_the_results": {"notes": ["The remaining notes are on the crystal's structure and ground state.", "The ground state's band edges weren't searched for again with spin–orbit coupling, so its gap with that may be too wide."]}, "run_times": {"this_property": ["Our DFT code, r²SCAN+rVV10 single point with band energies, 6 runs (12 atoms, 81 k-points): from 20 s (bands at 246 k-points) to 35 s (bands at 106 k-points) on 16 vCPUs (Intel Xeon), summing to 3.0 min.", "Our DFT code, r²SCAN+rVV10 single point with band energies (12 atoms, 81 k-points, bands at 1 k-point): 15 s on 4 vCPUs (Intel Xeon).", "BoltzTraP2, band interpolation and Boltzmann transport (12 atoms, 5 bands, 599 irreducible k-points): 10 s on 4 vCPUs (AMD EPYC).", "Together these used 49 vCPU-minutes."]}}